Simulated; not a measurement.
{"formula": "BaCrS2", "space_group": "P4/nmm", "property": "band gap", "method": {"name": "HSE06, without phonons or spin–orbit coupling", "program": "dft", "known_error": "In our tests on 44 magnetic insulators of 3d metals, HSE06 missed the measured gap, mostly an edge of absorption, by 0.7 eV on average, and was usually too wide."}, "notes": ["Whether the gap is direct is judged in the zone of the magnetic cell, which is twice as large as the crystal's primitive cell and folds its bands.", "HSE06 can open a false gap in a magnetic chalcogenide, pnictide or intermetallic compound of V, Cr, Fe, Co or Ni that is really a metal, or make a real gap far too wide: in one of our tests three times the measured one.", "The remaining notes are on the crystal's structure and ground state.", "r²SCAN can give a metal moments that are too large, or that the real one lacks, and can choose the wrong order.", "r²SCAN puts the magnetic metals Cr, Fe and Co too low in energy beside many of their compounds, so this crystal's energy above the hull may be too high."], "caution": "The crystal's structure or ground state is in some doubt; see the notes after the results.", "structure": {"origin_choice": 2, "cell": {"a": 4.616, "c": 9.154}, "sites": [["Ba", "2c", 0.25, 0.25, 0.3114], ["Cr", "2c", 0.25, 0.25, 0.916], ["S", "2a", 0.75, 0.25, 0], ["S", "2c", 0.25, 0.25, 0.6513]], "relaxed_in": "r²SCAN", "starting_structure": "a calculated one from the Alexandria database"}, "values": {"band_gap_eV": 1.15, "gap_type": "direct", "least_direct_gap_eV": 1.15}, "ground_state": {"method": "r²SCAN", "program": "dft", "energy_above_hull_meV_per_atom": 14, "band_gap_eV": 0.0, "magnetic_order": "antiferromagnetic", "kind_of_order_is_decided_in_this_method": false}, "notes_on_the_results": {"notes": ["The structure was relaxed as a metal's, since r²SCAN leaves it no gap.", "The remaining notes are on the crystal's structure and ground state.", "The magnetic order is undecided, since the lowest states are too close to rank with confidence.", "The Cr ions lie on a symmetry axis and, by a rough count from the net moment, may have their d level partly filled, and no run started from a Jahn–Teller distortion that alternates from ion to ion. So r²SCAN could have missed a gap that needs such a distortion, or an order of the orbitals or charges.", "The ground state's bands, in r²SCAN, touch or overlap only slightly, and that functional can close a real gap."]}, "run_times": {"this_property": ["HSE06 single point with band energies (16 atoms, 36 k-points, bands at 4 k-points, spin-polarised): 48 s on 16 vCPUs (AMD EPYC)."]}}